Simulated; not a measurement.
{"formula": "MgTiAl2", "space_group": "P4/mmm", "property": "magnetic moments under pressure", "method": {"name": "r²SCAN, from cells of slightly less and more volume with the shape and atoms relaxed, at 0 K", "program": "dft", "known_error": "In our tests of r²SCAN on three strongly magnetic metals, the net moment's fall with pressure was within 12% of the measured one in two of them, but three times too small in YFe₂, and in 29 crystals whose d ln m/d ln V was 1 or more, another meta-GGA found no magnetic order in half, and typically differed by a factor of two in the rest."}, "caution": "The crystal's structure or ground state is in some doubt; see the notes after the results.", "structure": {"cell": {"a": 4.099, "c": 3.998}, "sites": [["Mg", "1a", 0, 0, 0], ["Ti", "1c", 0.5, 0.5, 0], ["Al", "2e", 0, 0.5, 0.5]], "relaxed_in": "r²SCAN", "starting_structure": "a calculated one from the Alexandria database"}, "values": {"log_moment_slope_with_log_volume": 6.9, "hydrostatic_bulk_modulus_GPa": 87.9}, "ground_state": {"method": "r²SCAN", "program": "dft", "energy_above_hull_meV_per_atom": 83, "magnetic_order": "antiferromagnetic"}, "notes_on_the_results": {"notes": ["With 2% less and more volume (steps of 0.02 in ln V), and the shape and atoms relaxed, in the same magnetic order, the pressure changes by +1.83 and −1.68 GPa, which is a bulk modulus of 87.9 GPa. Each 1% of volume changes a by 0.34% and c by 0.31%.", "The integral of the spin density's size, which is 0.25 μB per atom, changes by −13.92% when squeezed and by +13.68% when stretched, so d ln m/d ln V is 6.90.", "The remaining notes are on the crystal's structure and ground state.", "Only some starts reach its moments, and DFT often gives such a metal moments that the real one lacks, so this one's may not be real."]}, "run_times": {"this_property": ["r²SCAN relaxation in a fixed cell, 7 runs (8 atoms, 648 k-points, spin-polarised, 1 step): 7 to 15 s each on 16 vCPUs (Intel Xeon), summing to 62 s."]}}